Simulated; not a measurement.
{"formula": "TlAgZrCl6", "space_group": "P-31c", "property": "relaxed structure and formation energy", "method": {"name": "r²SCAN+rVV10", "program": "our DFT code"}, "notes": ["A learned potential took the relaxation's first steps, and DFT finished it. No distortion of lower symmetry was looked for, except any that an order of spins or orbitals brings, so the crystal may be unstable against one.", "The values with spin–orbit coupling rest on a further run, with no atom moved. All the others leave it out. In our tests on six compounds, our DFT code and VASP differed by 0.01 eV per atom on average in the coupling's effect on the formation energy.", "The hull is built from a list of measured and predicted phases of these elements, in the same method. Most of those were relaxed by a learned potential and then loosely by DFT, which in a few left the potential's cell as it was.", "In our tests the cohesive energies of 22 transition metals missed by 0.4 eV per atom on average, and a compound carries its elements' errors in proportion.", "Without spin–orbit coupling, which lowers free atoms of Tl, Pb, Bi and Po, the cohesive energy is too high.", "Our list of phases has no other structure of this formula, so none was compared.", "r²SCAN+rVV10 puts Cu's and Ag's filled d levels too high, so such a compound's gap is typically 1 to 2 eV too narrow, and can close."], "values": {"formation_energy_eV_per_atom": -1.622, "energy_above_hull_meV_per_atom": 42, "cohesive_energy_eV_per_atom": 3.78, "band_gap_eV": 2.48, "gap_is_direct": false, "least_direct_gap_eV": 2.62, "density_g_per_cm3": 3.89, "volume_Å3_per_atom": 29.25, "magnetic_order": "none", "formation_energy_with_spin_orbit_eV_per_atom": -1.601, "band_gap_with_spin_orbit_eV": 2.43, "least_direct_gap_with_spin_orbit_eV": 2.56, "dimensions_of_bonding": 3, "is_polar": false, "nearest_neighbours_Å": {"Zr–Cl": 2.48, "Ag–Cl": 2.74, "Tl–Cl": 3.13}, "neighbours": {"Tl": "6 Cl at 3.13 Å [TlCl₆ octahedron]", "Ag": "6 Cl at 2.74 Å [AgCl₆ octahedron, angles 76 to 97°]", "Zr": "6 Cl at 2.48 Å [ZrCl₆ octahedron, angles 85 to 97°]", "Cl": "1 Zr at 2.48 Å, 1 Ag at 2.74 Å (Zr–Cl–Ag 99°) and 1 Tl at 3.13 Å"}, "shortest_distances_of_other_pairs_Å": {"Ag–Zr": 3.98}, "lowest_mixture_of_other_formulas": [{"formula": "Ag2ZrCl6", "space_group": "P2_1/c", "share_of_atoms": 0.5, "formation_energy_eV_per_atom": -1.506, "structure_is_from": "Alexandria"}, {"formula": "Tl2ZrCl6", "space_group": "P2_1/c", "share_of_atoms": 0.5, "formation_energy_eV_per_atom": -1.823, "structure_is_from": "Alexandria"}], "energy_above_that_mixture_meV_per_atom": 42}, "structure": {"cell": {"a": 6.896, "c": 12.786}, "sites": [["Tl", "2b", 0, 0, 0], ["Ag", "2c", "1/3", "2/3", 0.25], ["Zr", "2d", "2/3", "1/3", 0.25], ["Cl", "12i", 0.0281, 0.3909, 0.6364]], "relaxed_in": "r²SCAN+rVV10", "before_relaxation": {"source": "a calculated one from the Alexandria database", "space_group": "P-31c", "cell": {"a": 7.004, "c": 13.515}, "sites": [["Tl", "2b", 0, 0, 0], ["Ag", "2c", "1/3", "2/3", 0.25], ["Zr", "2d", "2/3", "1/3", 0.25], ["Cl", "12i", 0.0316, 0.3892, 0.6423]]}}, "notes_on_the_results": {"notes": ["Through its 6 Cl, Tl shares corners with 6 Ag and 6 Zr. Through its 6 Cl, Ag shares edges with 3 Zr, and corners with 6 Tl. Through its 6 Cl, Zr shares edges with 3 Ag, and corners with 6 Tl.", "The formation energy is relative to hcp Tl, fcc Ag, ω-Zr (lower in r²SCAN+rVV10 than its usual form) and Cl₂ molecules.", "No moments survive from a start with parallel spins.", "The band gap is indirect, from a point near k = (0.33, 0.33, 0.3) to M. The least direct gap lies at M. Here k is in the reciprocal axes of the conventional cell."], "on_the_method": {"known_error": "On compounds with a large volume per atom in our tests, it missed measured formation enthalpies by 0.06 eV per atom and volumes by 1.7% on average. Its competing phases and elements may have used any of our builds. Put on one zero, their energies agreed within 0.13 meV per atom in nine of ten, but about one magnetic run in fifty ended in another state."}}, "run_times": {"relaxation_and_ground_state": ["The learned potential PET-MAD, first guess at the structure, which DFT may not use (18 atoms): 11 s on 4 vCPUs (AMD EPYC).", "Our DFT code, r²SCAN+rVV10 single point, 2 runs (18 atoms): 12 s (18 k-points) and 38 s (32 k-points, spin-polarised) on 4 vCPUs (Intel Xeon).", "Our DFT code, r²SCAN+rVV10 relaxation, 3 runs (18 atoms): from 9 s (32 k-points, 2 steps) to 26 s (32 k-points, 8 steps) on 16 vCPUs (Intel Xeon), summing to 50 s.", "Our DFT code, r²SCAN+rVV10 single point with band energies, 2 runs (18 atoms, 32 k-points): 7 s (bands at 14 k-points) and 13 s (bands at 26 k-points) on 16 vCPUs (Intel Xeon).", "Our DFT code, r²SCAN+rVV10+SOC single point with band energies (18 atoms, 18 k-points, bands at 9 k-points): 32 s on 16 vCPUs (Intel Xeon).", "Together these used 31 vCPU-minutes."]}}